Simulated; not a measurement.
{"material": "amorphous Sn₀.₆Si₀.₄O₂ on GaN", "family": "amorphous insulators on GaN and silicon carbide", "design": {"channel": "GaN", "host": "Sn", "guest": "Si", "share": 0.4, "nitrogen": 0}, "what": "one periodic stack of amorphous Sn₀.₆Si₀.₄O₂ and GaN(0001), with two interfaces", "formula": "Ga120Sn24H18N120O89Si16", "method": "Quenched from the melt with the learned potential PET-MAD, and partly relaxed in r²SCAN with the channel's inner planes held. The barriers use this stack's line-up, HSE06 edges for the channel, and dielectric-dependent PBE0 edges for the vibrating glass. The channel is two mirrored halves, whose backs are capped with hydrogen and face each other across a gap.", "check_against_measurements": {"summary": "Barriers for holes were compared with 18 photoemission values from three groups, mostly of simple oxides on GaN. A change of insulator within one group's values was 0.63 eV off, against 1.03 eV for predicting no change, but among the metal oxides alone it was hardly better than predicting no change. Barriers for electrons failed the same check (1.6 eV off, no better than no change), and oxynitrides, the interface's own dipole and the other properties are unchecked.", "properties": {"barrier for holes": {"bar": "missed, with an error in a change of 0.63 eV, where 0.5 was allowed and predicting no change gives 1.03", "least_change_taken_as_resolved": "0.65 eV"}}, "failed": {"barrier for electrons": "an error in a change of 1.63 eV, against a bar of 0.50 and 1.60 for predicting no change"}}, "known_limit": "Against 12 measured cases on GaN and SiC, ten of this method's conduction edges were within about 0.8 eV, as often high as low. MgO's was about 3 eV too low, and that of an oxide of Al and Ti 1.5 eV too high. So a change in the barrier for electrons between insulators was no better than predicting none.", "caveats": ["By our own rule, a cell is partly crystallised if its cations' strongest Bragg peak is over half a perfect crystal's. Glassy ones have 0.15 to 0.4 of it, and some lie between.", "The hybrid's gaps of these glasses can miss those of real films by about 2 eV either way. Silica's is 9.9 eV against a measured 8.9 (Afanas'ev and Stesmans, 2000), and MgO's barriers on GaN are 2.3 eV for holes and 0.1 for electrons, against a measured 1.2 and 2.8 (Supardan and colleagues, 2019)."], "quench_ps": 13.8, "partly_crystallised": false, "strongest_bragg_peak_of_the_cations": 0.222, "barriers_ev": {"electrons": -0.411, "holes": 2.042}, "r2scan_gap_at_one_k_point_ev": 1.519, "largest_force_left_ev_angstrom": 0.074, "structure_from_learned_potential": {"lattice_angstrom": [[9.567, 5.524, 0.0], [-9.567, 5.524, 0.0], [0.0, 0.0, 48.155]], "sites_fractional": [["Ga", 0.0021, 0.5016, 0.5829], ["Ga", 0.17, 0.8342, 0.5823], ["Ga", 0.0044, 0.0024, 0.5846], ["Ga", 0.1684, 0.3339, 0.5824], ["Ga", 0.3375, 0.6678, 0.5811], ["Ga", 0.3374, 0.1689, 0.5834], ["Ga", 0.5022, 0.5004, 0.5811], ["Ga", 0.6695, 0.8375, 0.5818], ["Ga", 0.5017, 0.0018, 0.5831], ["Ga", 0.6668, 0.3326, 0.5836], ["Ga", 0.8274, 0.6674, 0.5845], ["Ga", 0.8329, 0.1656, 0.5804], ["N", 0.1677, 0.6649, 0.5689], ["N", 0.3366, 0.0034, 0.5694], ["N", 0.1708, 0.1691, 0.5697], ["N", 0.3328, 0.4986, 0.5688], ["N", 0.5007, 0.8351, 0.5686], ["N", 0.5017, 0.3334, 0.5687], ["N", 0.665, 0.6697, 0.5684], ["N", 0.8403, 0.003, 0.5686], ["N", 0.6687, 0.1681, 0.5684], ["N", 0.8356, 0.503, 0.5707], ["N", 0.9993, 0.8322, 0.5707], ["N", 0.001, 0.3341, 0.5698], ["Ga", 0.1667, 0.6664, 0.5287], ["Ga", 0.3343, 0.0009, 0.5291], ["Ga", 0.1672, 0.1665, 0.5293], ["Ga", 0.3333, 0.4996, 0.5285], ["Ga", 0.5004, 0.834, 0.5287], ["Ga", 0.5, 0.3327, 0.5288], ["Ga", 0.6667, 0.6673, 0.5286], ["Ga", 0.8348, 0.0002, 0.5287], ["Ga", 0.6664, 0.1669, 0.5286], ["Ga", 0.8333, 0.5006, 0.5297], ["Ga", 0.9993, 0.833, 0.5298], ["Ga", 0.0003, 0.3337, 0.5288], ["N", 0.0, 0.5, 0.5154], ["N", 0.1667, 0.8333, 0.5154], ["N", 0.0, 0.0, 0.5154], ["N", 0.1667, 0.3333, 0.5154], ["N", 0.3333, 0.6667, 0.5154], ["N", 0.3333, 0.1667, 0.5154], ["N", 0.5, 0.5, 0.5154], ["N", 0.6667, 0.8333, 0.5154], ["N", 0.5, 0.0, 0.5154], ["N", 0.6667, 0.3333, 0.5154], ["N", 0.8333, 0.6667, 0.5154], ["N", 0.8333, 0.1667, 0.5154], ["Ga", 0.0, 0.5, 0.4748], ["Ga", 0.1667, 0.8333, 0.4748], ["Ga", 0.0, 0.0, 0.4748], ["Ga", 0.1667, 0.3333, 0.4748], ["Ga", 0.3333, 0.6667, 0.4748], ["Ga", 0.3333, 0.1667, 0.4748], ["Ga", 0.5, 0.5, 0.4748], ["Ga", 0.6667, 0.8333, 0.4748], ["Ga", 0.5, 0.0, 0.4748], ["Ga", 0.6667, 0.3333, 0.4748], ["Ga", 0.8333, 0.6667, 0.4748], ["Ga", 0.8333, 0.1667, 0.4748], ["N", 0.1667, 0.6667, 0.4615], ["N", 0.3333, 1.0, 0.4615], ["N", 0.1667, 0.1667, 0.4615], ["N", 0.3333, 0.5, 0.4615], ["N", 0.5, 0.8333, 0.4615], ["N", 0.5, 0.3333, 0.4615], ["N", 0.6667, 0.6667, 0.4615], ["N", 0.8333, 1.0, 0.4615], ["N", 0.6667, 0.1667, 0.4615], ["N", 0.8333, 0.5, 0.4615], ["N", 0.0, 0.8333, 0.4615], ["N", 1.0, 0.3333, 0.4615], ["Ga", 0.1667, 0.6667, 0.4209], ["Ga", 0.3333, 1.0, 0.4209], ["Ga", 0.1667, 0.1667, 0.4209], ["Ga", 0.3333, 0.5, 0.4209], ["Ga", 0.5, 0.8333, 0.4209], ["Ga", 0.5, 0.3333, 0.4209], ["Ga", 0.6667, 0.6667, 0.4209], ["Ga", 0.8333, 1.0, 0.4209], ["Ga", 0.6667, 0.1667, 0.4209], ["Ga", 0.8333, 0.5, 0.4209], ["Ga", 0.0, 0.8333, 0.4209], ["Ga", 1.0, 0.3333, 0.4209], ["N", 0.0, 0.5, 0.4076], ["N", 0.1667, 0.8333, 0.4076], ["N", 0.0, 0.0, 0.4076], ["N", 0.1667, 0.3333, 0.4076], ["N", 0.3333, 0.6667, 0.4076], ["N", 0.3333, 0.1667, 0.4076], ["N", 0.5, 0.5, 0.4076], ["N", 0.6667, 0.8333, 0.4076], ["N", 0.5, 0.0, 0.4076], ["N", 0.6667, 0.3333, 0.4076], ["N", 0.8333, 0.6667, 0.4076], ["N", 0.8333, 0.1667, 0.4076], ["Ga", 0.0, 0.5, 0.3669], ["Ga", 0.1667, 0.8333, 0.3669], ["Ga", 0.0, 0.0, 0.3669], ["Ga", 0.1667, 0.3333, 0.3669], ["Ga", 0.3333, 0.6667, 0.3669], ["Ga", 0.3333, 0.1667, 0.3669], ["Ga", 0.5, 0.5, 0.3669], ["Ga", 0.6667, 0.8333, 0.3669], ["Ga", 0.5, 0.0, 0.3669], ["Ga", 0.6667, 0.3333, 0.3669], ["Ga", 0.8333, 0.6667, 0.3669], ["Ga", 0.8333, 0.1667, 0.3669], ["N", 0.1667, 0.6667, 0.3536], ["N", 0.3333, 1.0, 0.3536], ["N", 0.1667, 0.1667, 0.3536], ["N", 0.3333, 0.5, 0.3536], ["N", 0.5, 0.8333, 0.3536], ["N", 0.5, 0.3333, 0.3536], ["N", 0.6667, 0.6667, 0.3536], ["N", 0.8333, 1.0, 0.3536], ["N", 0.6667, 0.1667, 0.3536], ["N", 0.8333, 0.5, 0.3536], ["N", 0.0, 0.8333, 0.3536], ["N", 1.0, 0.3333, 0.3536], ["H", 0.3333, 1.0, 0.3324], ["H", 0.1667, 0.1667, 0.3324], ["H", 0.3333, 0.5, 0.3324], ["H", 0.5, 0.8333, 0.3324], ["H", 0.6667, 0.6667, 0.3324], ["H", 0.6667, 0.1667, 0.3324], ["H", 0.8333, 0.5, 0.3324], ["H", 0.0, 0.8333, 0.3324], ["H", 1.0, 0.3333, 0.3324], ["Ga", 0.9981, 0.4989, 0.9974], ["Ga", 0.1686, 0.8358, 0.9996], ["Ga", 0.9994, 0.999, 0.005], ["Ga", 0.1689, 0.3376, 0.0], ["Ga", 0.3337, 0.674, 0.9995], ["Ga", 0.3321, 0.1682, 0.0006], ["Ga", 0.5017, 0.5052, 0.0003], ["Ga", 0.6659, 0.8335, 0.0031], ["Ga", 0.5067, 0.0028, 0.0008], ["Ga", 0.6614, 0.331, 0.9981], ["Ga", 0.8313, 0.6672, 0.997], ["Ga", 0.8342, 0.1618, 0.9979], ["N", 0.1621, 0.6661, 0.0127], ["N", 0.3365, 0.0027, 0.0129], ["N", 0.1673, 0.1695, 0.0142], ["N", 0.3356, 0.5073, 0.0131], ["N", 0.5004, 0.8344, 0.0147], ["N", 0.4978, 0.3348, 0.0132], ["N", 0.6685, 0.667, 0.0142], ["N", 0.8331, 0.0009, 0.0154], ["N", 0.6737, 0.1727, 0.013], ["N", 0.8302, 0.4984, 0.0111], ["N", 0.0007, 0.83, 0.0135], ["N", 0.9984, 0.3327, 0.0119], ["Ga", 0.1656, 0.6659, 0.0532], ["Ga", 0.3338, 0.0002, 0.0536], ["Ga", 0.1677, 0.1682, 0.0544], ["Ga", 0.3342, 0.5017, 0.0535], ["Ga", 0.4996, 0.8331, 0.0544], ["Ga", 0.5005, 0.3338, 0.0536], ["Ga", 0.6675, 0.6663, 0.054], ["Ga", 0.8327, 0.0009, 0.0549], ["Ga", 0.6687, 0.1683, 0.0533], ["Ga", 0.833, 0.4997, 0.0523], ["Ga", 0.9997, 0.8309, 0.0539], ["Ga", 0.9992, 0.3332, 0.0528], ["N", 0.0, 0.5, 0.0672], ["N", 0.1667, 0.8333, 0.0672], ["N", 0.0, 0.0, 0.0672], ["N", 0.1667, 0.3333, 0.0672], ["N", 0.3333, 0.6667, 0.0672], ["N", 0.3333, 0.1667, 0.0672], ["N", 0.5, 0.5, 0.0672], ["N", 0.6667, 0.8333, 0.0672], ["N", 0.5, 0.0, 0.0672], ["N", 0.6667, 0.3333, 0.0672], ["N", 0.8333, 0.6667, 0.0672], ["N", 0.8333, 0.1667, 0.0672], ["Ga", 0.0, 0.5, 0.1079], ["Ga", 0.1667, 0.8333, 0.1079], ["Ga", 0.0, 0.0, 0.1079], ["Ga", 0.1667, 0.3333, 0.1079], ["Ga", 0.3333, 0.6667, 0.1079], ["Ga", 0.3333, 0.1667, 0.1079], ["Ga", 0.5, 0.5, 0.1079], ["Ga", 0.6667, 0.8333, 0.1079], ["Ga", 0.5, 0.0, 0.1079], ["Ga", 0.6667, 0.3333, 0.1079], ["Ga", 0.8333, 0.6667, 0.1079], ["Ga", 0.8333, 0.1667, 0.1079], ["N", 0.1667, 0.6667, 0.1212], ["N", 0.3333, 1.0, 0.1212], ["N", 0.1667, 0.1667, 0.1212], ["N", 0.3333, 0.5, 0.1212], ["N", 0.5, 0.8333, 0.1212], ["N", 0.5, 0.3333, 0.1212], ["N", 0.6667, 0.6667, 0.1212], ["N", 0.8333, 1.0, 0.1212], ["N", 0.6667, 0.1667, 0.1212], ["N", 0.8333, 0.5, 0.1212], ["N", 0.0, 0.8333, 0.1212], ["N", 1.0, 0.3333, 0.1212], ["Ga", 0.1667, 0.6667, 0.1618], ["Ga", 0.3333, 1.0, 0.1618], ["Ga", 0.1667, 0.1667, 0.1618], ["Ga", 0.3333, 0.5, 0.1618], ["Ga", 0.5, 0.8333, 0.1618], ["Ga", 0.5, 0.3333, 0.1618], ["Ga", 0.6667, 0.6667, 0.1618], ["Ga", 0.8333, 1.0, 0.1618], ["Ga", 0.6667, 0.1667, 0.1618], ["Ga", 0.8333, 0.5, 0.1618], ["Ga", 0.0, 0.8333, 0.1618], ["Ga", 1.0, 0.3333, 0.1618], ["N", 0.0, 0.5, 0.1751], ["N", 0.1667, 0.8333, 0.1751], ["N", 0.0, 0.0, 0.1751], ["N", 0.1667, 0.3333, 0.1751], ["N", 0.3333, 0.6667, 0.1751], ["N", 0.3333, 0.1667, 0.1751], ["N", 0.5, 0.5, 0.1751], ["N", 0.6667, 0.8333, 0.1751], ["N", 0.5, 0.0, 0.1751], ["N", 0.6667, 0.3333, 0.1751], ["N", 0.8333, 0.6667, 0.1751], ["N", 0.8333, 0.1667, 0.1751], ["Ga", 0.0, 0.5, 0.2157], ["Ga", 0.1667, 0.8333, 0.2157], ["Ga", 0.0, 0.0, 0.2157], ["Ga", 0.1667, 0.3333, 0.2157], ["Ga", 0.3333, 0.6667, 0.2157], ["Ga", 0.3333, 0.1667, 0.2157], ["Ga", 0.5, 0.5, 0.2157], ["Ga", 0.6667, 0.8333, 0.2157], ["Ga", 0.5, 0.0, 0.2157], ["Ga", 0.6667, 0.3333, 0.2157], ["Ga", 0.8333, 0.6667, 0.2157], ["Ga", 0.8333, 0.1667, 0.2157], ["N", 0.1667, 0.6667, 0.229], ["N", 0.3333, 1.0, 0.229], ["N", 0.1667, 0.1667, 0.229], ["N", 0.3333, 0.5, 0.229], ["N", 0.5, 0.8333, 0.229], ["N", 0.5, 0.3333, 0.229], ["N", 0.6667, 0.6667, 0.229], ["N", 0.8333, 1.0, 0.229], ["N", 0.6667, 0.1667, 0.229], ["N", 0.8333, 0.5, 0.229], ["N", 0.0, 0.8333, 0.229], ["N", 1.0, 0.3333, 0.229], ["H", 0.3333, 1.0, 0.2502], ["H", 0.1667, 0.1667, 0.2502], ["H", 0.3333, 0.5, 0.2502], ["H", 0.5, 0.8333, 0.2502], ["H", 0.6667, 0.6667, 0.2502], ["H", 0.6667, 0.1667, 0.2502], ["H", 0.8333, 0.5, 0.2502], ["H", 0.0, 0.8333, 0.2502], ["H", 1.0, 0.3333, 0.2502], ["O", 0.0905, 0.166, 0.9252], ["O", 0.9728, 0.7546, 0.7134], ["O", 0.6788, 0.1272, 0.8287], ["O", 0.0929, 0.9832, 0.681], ["O", 0.6516, 0.4943, 0.6651], ["Si", 0.5866, 0.7508, 0.8302], ["O", 0.7363, 0.241, 0.9121], ["O", 0.2056, 0.8323, 0.6187], ["O", 0.9055, 0.8393, 0.7762], ["Si", 0.7605, 0.1187, 0.7397], ["O", 0.4792, 0.4713, 0.6186], ["O", 0.39, 0.929, 0.9216], ["O", 0.8586, 0.7608, 0.6673], ["Sn", 0.0425, 0.5792, 0.7904], ["O", 0.8948, 0.4111, 0.8061], ["O", 0.3425, 0.339, 0.663], ["Si", 0.0536, 0.5217, 0.9283], ["O", 0.6308, 0.4812, 0.9123], ["O", 0.9758, 0.6523, 0.7618], ["O", 0.5047, 0.0335, 0.8712], ["O", 0.175, 0.6831, 0.922], ["O", 0.414, 0.8483, 0.687], ["O", 0.3367, 0.7319, 0.964], ["Si", 0.8425, 0.9766, 0.951], ["O", 0.997, 0.4944, 0.9594], ["Sn", 0.2962, 0.2556, 0.8317], ["O", 0.0941, 0.0938, 0.7414], ["Si", 0.2817, 0.8048, 0.9429], ["O", 0.1609, 0.2911, 0.8521], ["O", 0.2535, 0.5778, 0.6678], ["O", 0.4493, 0.1844, 0.9126], ["O", 0.0411, 0.1911, 0.6704], ["O", 0.4244, 0.9237, 0.8201], ["Sn", 0.2415, 0.9056, 0.822], ["O", 0.8299, 0.6671, 0.9593], ["O", 0.712, 0.8005, 0.8081], ["O", 0.6553, 0.3193, 0.6204], ["O", 0.942, 0.3818, 0.6755], ["O", 0.2046, 0.3673, 0.9636], ["Sn", 0.6935, 0.6883, 0.9366], ["O", 0.6906, 0.8853, 0.6182], ["O", 0.5506, 0.6798, 0.9113], ["O", 0.2087, 0.8228, 0.8643], ["O", 0.2816, 0.0764, 0.8461], ["O", 0.8341, 0.8961, 0.9226], ["Sn", 0.329, 0.0062, 0.8865], ["O", 0.1553, 0.3263, 0.6226], ["Si", 0.1759, 0.4455, 0.8497], ["Si", 0.4865, 0.4486, 0.7755], ["Si", 0.0074, 0.8056, 0.6811], ["O", 0.6598, 0.3321, 0.8556], ["O", 0.1463, 0.4445, 0.7158], ["Si", 0.5501, 0.9923, 0.8425], ["O", 0.0461, 0.4665, 0.8581], ["O", 0.0246, 0.0194, 0.6219], ["Sn", 0.5178, 0.319, 0.6459], ["O", 0.0806, 0.7048, 0.8223], ["Si", 0.3142, 0.5718, 0.7937], ["O", 0.1077, 0.4166, 0.9179], ["Sn", 0.2872, 0.1169, 0.7597], ["Sn", 0.2926, 0.6466, 0.7088], ["Sn", 0.6558, 0.4922, 0.839], ["Si", 0.6748, 0.0092, 0.6317], ["Sn", 0.81, 0.2125, 0.7995], ["O", 0.4469, 0.6801, 0.8115], ["O", 0.7918, 0.611, 0.8102], ["Si", 0.9845, 0.3869, 0.7079], ["O", 0.8348, 0.5908, 0.8672], ["Sn", 0.1752, 0.1594, 0.6448], ["O", 0.4835, 0.6849, 0.715], ["Si", 0.1759, 0.3304, 0.9314], ["Sn", 0.5724, 0.1212, 0.9343], ["Sn", 0.4527, 0.5291, 0.885], ["Sn", 0.4614, 0.0387, 0.7006], ["Sn", 0.9747, 0.042, 0.7775], ["O", 0.6854, 0.0107, 0.6649], ["O", 0.7008, 0.8413, 0.9656], ["O", 0.5408, 0.0122, 0.62], ["O", 0.1841, 0.7215, 0.7253], ["O", 0.8006, 0.9101, 0.7064], ["O", 0.5544, 0.0036, 0.9651], ["O", 0.9459, 0.5218, 0.9044], ["O", 0.3389, 0.1719, 0.6226], ["O", 0.2321, 0.6332, 0.7761], ["O", 0.5989, 0.639, 0.8512], ["O", 0.769, 0.6568, 0.6198], ["Si", 0.7194, 0.6471, 0.6514], ["O", 0.6241, 0.0297, 0.7197], ["O", 0.029, 0.4951, 0.6222], ["O", 0.9851, 0.9814, 0.9665], ["O", 0.1955, 0.165, 0.7939], ["O", 0.5289, 0.5152, 0.9622], ["O", 0.2279, 0.9465, 0.7828], ["O", 0.6021, 0.2893, 0.9606], ["O", 0.094, 0.7345, 0.6696], ["O", 0.1942, 0.8717, 0.9604], ["O", 0.3118, 0.5599, 0.8668], ["O", 0.8088, 0.0255, 0.7566], ["Sn", 0.0329, 0.636, 0.865], ["O", 0.5975, 0.8761, 0.8486], ["Sn", 0.7418, 0.4015, 0.8927], ["O", 0.7315, 0.2098, 0.7622], ["Sn", 0.9861, 0.3109, 0.643], ["O", 0.9, 0.2214, 0.7197], ["O", 0.4964, 0.1799, 0.6743], ["O", 0.3123, 0.1736, 0.9616], ["O", 0.36, 0.4842, 0.7737], ["O", 0.4468, 0.3135, 0.7565], ["Sn", 0.4725, 0.343, 0.939], ["Si", 0.0175, 0.655, 0.7298], ["Si", 0.7647, 0.7109, 0.7895], ["O", 0.4843, 0.3955, 0.8086], ["O", 0.9331, 0.488, 0.7212], ["O", 0.4458, 0.3765, 0.8611], ["O", 0.1499, 0.9544, 0.9042], ["O", 0.949, 0.1558, 0.8052], ["O", 0.3387, 0.652, 0.6197], ["O", 0.8239, 0.1632, 0.621], ["Sn", 0.185, 0.6784, 0.6408], ["O", 0.5897, 0.6893, 0.6597], ["O", 0.3352, 0.0398, 0.7279], ["Sn", 0.9894, 0.0631, 0.7041], ["O", 0.8481, 0.1192, 0.9607], ["Sn", 0.6121, 0.8476, 0.6909], ["Sn", 0.3894, 0.5338, 0.6462], ["Sn", 0.1421, 0.0283, 0.9396], ["O", 0.1951, 0.4731, 0.816], ["O", 0.6341, 0.5933, 0.7701], ["O", 0.3346, 0.3845, 0.9168]]}, "structure_after_r2scan": {"lattice_angstrom": [[9.567, 5.524, 0.0], [-9.567, 5.524, 0.0], [0.0, 0.0, 48.155]], "sites_fractional": [["Ga", 0.0015, 0.5, 0.583], ["Ga", 0.1689, 0.8324, 0.5825], ["Ga", 0.0035, 0.0006, 0.5844], ["Ga", 0.1672, 0.3321, 0.5824], ["Ga", 0.3378, 0.6664, 0.581], ["Ga", 0.3367, 0.167, 0.5829], ["Ga", 0.5013, 0.4985, 0.581], ["Ga", 0.6693, 0.8359, 0.5817], ["Ga", 0.5021, 0.0003, 0.583], ["Ga", 0.6659, 0.3312, 0.5834], ["Ga", 0.827, 0.666, 0.5846], ["Ga", 0.8322, 0.1641, 0.5806], ["N", 0.1678, 0.6637, 0.5692], ["N", 0.3359, 0.0009, 0.5697], ["N", 0.17, 0.1678, 0.5698], ["N", 0.3319, 0.4969, 0.5689], ["N", 0.5007, 0.8336, 0.5686], ["N", 0.5011, 0.3319, 0.5687], ["N", 0.6647, 0.6679, 0.5687], ["N", 0.8396, 0.002, 0.5687], ["N", 0.6684, 0.1669, 0.5686], ["N", 0.8352, 0.5018, 0.5709], ["N", 0.9987, 0.8308, 0.5708], ["N", 0.0003, 0.3326, 0.57], ["Ga", 0.1667, 0.6663, 0.5287], ["Ga", 0.3342, 0.0005, 0.5291], ["Ga", 0.1671, 0.1665, 0.5291], ["Ga", 0.3331, 0.4994, 0.5285], ["Ga", 0.5004, 0.8339, 0.5285], ["Ga", 0.5, 0.3326, 0.5286], ["Ga", 0.6668, 0.6672, 0.5286], ["Ga", 0.8347, 0.0001, 0.5286], ["Ga", 0.6664, 0.1668, 0.5286], ["Ga", 0.8334, 0.5006, 0.5297], ["Ga", 0.9992, 0.8328, 0.5297], ["Ga", 0.0002, 0.3335, 0.5288], ["N", 0.0, 0.5, 0.5154], ["N", 0.1667, 0.8333, 0.5154], ["N", 0.0, 0.0, 0.5154], ["N", 0.1667, 0.3333, 0.5154], ["N", 0.3333, 0.6667, 0.5154], ["N", 0.3333, 0.1667, 0.5154], ["N", 0.5, 0.5, 0.5154], ["N", 0.6667, 0.8333, 0.5154], ["N", 0.5, 0.0, 0.5154], ["N", 0.6667, 0.3333, 0.5154], ["N", 0.8333, 0.6667, 0.5154], ["N", 0.8333, 0.1667, 0.5154], ["Ga", 0.0, 0.5, 0.4748], ["Ga", 0.1667, 0.8333, 0.4748], ["Ga", 0.0, 0.0, 0.4748], ["Ga", 0.1667, 0.3333, 0.4748], ["Ga", 0.3333, 0.6667, 0.4748], ["Ga", 0.3333, 0.1667, 0.4748], ["Ga", 0.5, 0.5, 0.4748], ["Ga", 0.6667, 0.8333, 0.4748], ["Ga", 0.5, 0.0, 0.4748], ["Ga", 0.6667, 0.3333, 0.4748], ["Ga", 0.8333, 0.6667, 0.4748], ["Ga", 0.8333, 0.1667, 0.4748], ["N", 0.1667, 0.6667, 0.4615], ["N", 0.3333, 1.0, 0.4615], ["N", 0.1667, 0.1667, 0.4615], ["N", 0.3333, 0.5, 0.4615], ["N", 0.5, 0.8333, 0.4615], ["N", 0.5, 0.3333, 0.4615], ["N", 0.6667, 0.6667, 0.4615], ["N", 0.8333, 1.0, 0.4615], ["N", 0.6667, 0.1667, 0.4615], ["N", 0.8333, 0.5, 0.4615], ["N", 0.0, 0.8333, 0.4615], ["N", 1.0, 0.3333, 0.4615], ["Ga", 0.1667, 0.6667, 0.4209], ["Ga", 0.3333, 1.0, 0.4209], ["Ga", 0.1667, 0.1667, 0.4209], ["Ga", 0.3333, 0.5, 0.4209], ["Ga", 0.5, 0.8333, 0.4209], ["Ga", 0.5, 0.3333, 0.4209], ["Ga", 0.6667, 0.6667, 0.4209], ["Ga", 0.8333, 1.0, 0.4209], ["Ga", 0.6667, 0.1667, 0.4209], ["Ga", 0.8333, 0.5, 0.4209], ["Ga", 0.0, 0.8333, 0.4209], ["Ga", 1.0, 0.3333, 0.4209], ["N", 0.0, 0.5, 0.4076], ["N", 0.1667, 0.8333, 0.4076], ["N", 0.0, 0.0, 0.4076], ["N", 0.1667, 0.3333, 0.4076], ["N", 0.3333, 0.6667, 0.4076], ["N", 0.3333, 0.1667, 0.4076], ["N", 0.5, 0.5, 0.4076], ["N", 0.6667, 0.8333, 0.4076], ["N", 0.5, 0.0, 0.4076], ["N", 0.6667, 0.3333, 0.4076], ["N", 0.8333, 0.6667, 0.4076], ["N", 0.8333, 0.1667, 0.4076], ["Ga", 0.0, 0.5, 0.3669], ["Ga", 0.1667, 0.8333, 0.3669], ["Ga", 0.0, 0.0, 0.3669], ["Ga", 0.1667, 0.3333, 0.3669], ["Ga", 0.3333, 0.6667, 0.3669], ["Ga", 0.3333, 0.1667, 0.3669], ["Ga", 0.5, 0.5, 0.3669], ["Ga", 0.6667, 0.8333, 0.3669], ["Ga", 0.5, 0.0, 0.3669], ["Ga", 0.6667, 0.3333, 0.3669], ["Ga", 0.8333, 0.6667, 0.3669], ["Ga", 0.8333, 0.1667, 0.3669], ["N", 0.1667, 0.6667, 0.3536], ["N", 0.3333, 1.0, 0.3536], ["N", 0.1667, 0.1667, 0.3536], ["N", 0.3333, 0.5, 0.3536], ["N", 0.5, 0.8333, 0.3536], ["N", 0.5, 0.3333, 0.3536], ["N", 0.6667, 0.6667, 0.3536], ["N", 0.8333, 1.0, 0.3536], ["N", 0.6667, 0.1667, 0.3536], ["N", 0.8333, 0.5, 0.3536], ["N", 0.0, 0.8333, 0.3536], ["N", 1.0, 0.3333, 0.3536], ["H", 0.3333, 1.0, 0.3324], ["H", 0.1667, 0.1667, 0.3324], ["H", 0.3333, 0.5, 0.3324], ["H", 0.5, 0.8333, 0.3324], ["H", 0.6667, 0.6667, 0.3324], ["H", 0.6667, 0.1667, 0.3324], ["H", 0.8333, 0.5, 0.3324], ["H", 0.0, 0.8333, 0.3324], ["H", 1.0, 0.3333, 0.3324], ["Ga", 0.9961, 0.498, 0.9974], ["Ga", 0.1669, 0.8348, 0.9999], ["Ga", 0.9975, 0.9981, 0.0053], ["Ga", 0.1673, 0.3371, 0.0004], ["Ga", 0.3316, 0.6737, 0.9995], ["Ga", 0.33, 0.167, 0.001], ["Ga", 0.5003, 0.505, 0.0007], ["Ga", 0.6644, 0.8327, 0.0035], ["Ga", 0.5052, 0.0023, 0.0005], ["Ga", 0.6595, 0.3301, 0.9981], ["Ga", 0.8298, 0.6661, 0.9971], ["Ga", 0.8331, 0.1617, 0.9981], ["N", 0.1602, 0.6651, 0.0127], ["N", 0.3351, 0.0017, 0.0129], ["N", 0.1655, 0.1688, 0.0142], ["N", 0.3342, 0.5072, 0.013], ["N", 0.4987, 0.8341, 0.0145], ["N", 0.4964, 0.3342, 0.0131], ["N", 0.6678, 0.6666, 0.0142], ["N", 0.8316, 0.0005, 0.0154], ["N", 0.6721, 0.1719, 0.0127], ["N", 0.8287, 0.4977, 0.0109], ["N", 0.9991, 0.8292, 0.0134], ["N", 0.997, 0.3324, 0.0119], ["Ga", 0.1652, 0.6658, 0.0533], ["Ga", 0.3337, 0.0, 0.0537], ["Ga", 0.1674, 0.1681, 0.0546], ["Ga", 0.3339, 0.5018, 0.0536], ["Ga", 0.4993, 0.8331, 0.0544], ["Ga", 0.5002, 0.3337, 0.0537], ["Ga", 0.6676, 0.6663, 0.0542], ["Ga", 0.8325, 0.001, 0.0551], ["Ga", 0.6684, 0.1682, 0.0533], ["Ga", 0.8327, 0.4996, 0.0524], ["Ga", 0.9994, 0.8308, 0.054], ["Ga", 0.9988, 0.3332, 0.0529], ["N", 0.0, 0.5, 0.0672], ["N", 0.1667, 0.8333, 0.0672], ["N", 0.0, 0.0, 0.0672], ["N", 0.1667, 0.3333, 0.0672], ["N", 0.3333, 0.6667, 0.0672], ["N", 0.3333, 0.1667, 0.0672], ["N", 0.5, 0.5, 0.0672], ["N", 0.6667, 0.8333, 0.0672], ["N", 0.5, 0.0, 0.0672], ["N", 0.6667, 0.3333, 0.0672], ["N", 0.8333, 0.6667, 0.0672], ["N", 0.8333, 0.1667, 0.0672], ["Ga", 0.0, 0.5, 0.1079], ["Ga", 0.1667, 0.8333, 0.1079], ["Ga", 0.0, 0.0, 0.1079], ["Ga", 0.1667, 0.3333, 0.1079], ["Ga", 0.3333, 0.6667, 0.1079], ["Ga", 0.3333, 0.1667, 0.1079], ["Ga", 0.5, 0.5, 0.1079], ["Ga", 0.6667, 0.8333, 0.1079], ["Ga", 0.5, 0.0, 0.1079], ["Ga", 0.6667, 0.3333, 0.1079], ["Ga", 0.8333, 0.6667, 0.1079], ["Ga", 0.8333, 0.1667, 0.1079], ["N", 0.1667, 0.6667, 0.1212], ["N", 0.3333, 1.0, 0.1212], ["N", 0.1667, 0.1667, 0.1212], ["N", 0.3333, 0.5, 0.1212], ["N", 0.5, 0.8333, 0.1212], ["N", 0.5, 0.3333, 0.1212], ["N", 0.6667, 0.6667, 0.1212], ["N", 0.8333, 1.0, 0.1212], ["N", 0.6667, 0.1667, 0.1212], ["N", 0.8333, 0.5, 0.1212], ["N", 0.0, 0.8333, 0.1212], ["N", 1.0, 0.3333, 0.1212], ["Ga", 0.1667, 0.6667, 0.1618], ["Ga", 0.3333, 1.0, 0.1618], ["Ga", 0.1667, 0.1667, 0.1618], ["Ga", 0.3333, 0.5, 0.1618], ["Ga", 0.5, 0.8333, 0.1618], ["Ga", 0.5, 0.3333, 0.1618], ["Ga", 0.6667, 0.6667, 0.1618], ["Ga", 0.8333, 1.0, 0.1618], ["Ga", 0.6667, 0.1667, 0.1618], ["Ga", 0.8333, 0.5, 0.1618], ["Ga", 0.0, 0.8333, 0.1618], ["Ga", 1.0, 0.3333, 0.1618], ["N", 0.0, 0.5, 0.1751], ["N", 0.1667, 0.8333, 0.1751], ["N", 0.0, 0.0, 0.1751], ["N", 0.1667, 0.3333, 0.1751], ["N", 0.3333, 0.6667, 0.1751], ["N", 0.3333, 0.1667, 0.1751], ["N", 0.5, 0.5, 0.1751], ["N", 0.6667, 0.8333, 0.1751], ["N", 0.5, 0.0, 0.1751], ["N", 0.6667, 0.3333, 0.1751], ["N", 0.8333, 0.6667, 0.1751], ["N", 0.8333, 0.1667, 0.1751], ["Ga", 0.0, 0.5, 0.2157], ["Ga", 0.1667, 0.8333, 0.2157], ["Ga", 0.0, 0.0, 0.2157], ["Ga", 0.1667, 0.3333, 0.2157], ["Ga", 0.3333, 0.6667, 0.2157], ["Ga", 0.3333, 0.1667, 0.2157], ["Ga", 0.5, 0.5, 0.2157], ["Ga", 0.6667, 0.8333, 0.2157], ["Ga", 0.5, 0.0, 0.2157], ["Ga", 0.6667, 0.3333, 0.2157], ["Ga", 0.8333, 0.6667, 0.2157], ["Ga", 0.8333, 0.1667, 0.2157], ["N", 0.1667, 0.6667, 0.229], ["N", 0.3333, 1.0, 0.229], ["N", 0.1667, 0.1667, 0.229], ["N", 0.3333, 0.5, 0.229], ["N", 0.5, 0.8333, 0.229], ["N", 0.5, 0.3333, 0.229], ["N", 0.6667, 0.6667, 0.229], ["N", 0.8333, 1.0, 0.229], ["N", 0.6667, 0.1667, 0.229], ["N", 0.8333, 0.5, 0.229], ["N", 0.0, 0.8333, 0.229], ["N", 1.0, 0.3333, 0.229], ["H", 0.3333, 1.0, 0.2502], ["H", 0.1667, 0.1667, 0.2502], ["H", 0.3333, 0.5, 0.2502], ["H", 0.5, 0.8333, 0.2502], ["H", 0.6667, 0.6667, 0.2502], ["H", 0.6667, 0.1667, 0.2502], ["H", 0.8333, 0.5, 0.2502], ["H", 0.0, 0.8333, 0.2502], ["H", 1.0, 0.3333, 0.2502], ["O", 0.0867, 0.1622, 0.9253], ["O", 0.9908, 0.7678, 0.7146], ["O", 0.6944, 0.1222, 0.8336], ["O", 0.0957, 0.9776, 0.6799], ["O", 0.6496, 0.4879, 0.6651], ["Si", 0.5609, 0.7476, 0.8314], ["O", 0.7276, 0.2445, 0.9114], ["O", 0.1915, 0.8241, 0.6195], ["O", 0.8923, 0.8482, 0.7792], ["Si", 0.7493, 0.1182, 0.7404], ["O", 0.4789, 0.4695, 0.6186], ["O", 0.3819, 0.9289, 0.9215], ["O", 0.8624, 0.7482, 0.6686], ["Sn", 0.9947, 0.583, 0.7955], ["O", 0.8422, 0.4076, 0.8073], ["O", 0.3414, 0.3354, 0.663], ["Si", 0.0488, 0.5188, 0.9282], ["O", 0.6222, 0.4803, 0.9119], ["O", 0.9663, 0.6612, 0.7626], ["O", 0.5016, 0.0456, 0.8727], ["O", 0.1694, 0.6806, 0.9217], ["O", 0.406, 0.8442, 0.6872], ["O", 0.3301, 0.7306, 0.9639], ["Si", 0.8377, 0.9749, 0.9512], ["O", 0.9907, 0.4933, 0.9591], ["Sn", 0.2678, 0.2594, 0.833], ["O", 0.0868, 0.0926, 0.7411], ["Si", 0.2758, 0.8037, 0.9427], ["O", 0.1314, 0.2749, 0.8595], ["O", 0.2533, 0.572, 0.6679], ["O", 0.4393, 0.1849, 0.913], ["O", 0.039, 0.1854, 0.6711], ["O", 0.4311, 0.9546, 0.8204], ["Sn", 0.2399, 0.9176, 0.8223], ["O", 0.8242, 0.6644, 0.9592], ["O", 0.6827, 0.7979, 0.8084], ["O", 0.6535, 0.3158, 0.6203], ["O", 0.9384, 0.3783, 0.6763], ["O", 0.1968, 0.3649, 0.9638], ["Sn", 0.6879, 0.688, 0.937], ["O", 0.6889, 0.8805, 0.6184], ["O", 0.5466, 0.6821, 0.9116], ["O", 0.2153, 0.8258, 0.8646], ["O", 0.2656, 0.0805, 0.8467], ["O", 0.8301, 0.8943, 0.9228], ["Sn", 0.3209, 0.0106, 0.8868], ["O", 0.1526, 0.323, 0.6231], ["Si", 0.1645, 0.4342, 0.8535], ["Si", 0.4728, 0.4549, 0.7755], ["Si", 0.0144, 0.8003, 0.6814], ["O", 0.6441, 0.3329, 0.8551], ["O", 0.1408, 0.4444, 0.7161], ["Si", 0.5469, 0.9991, 0.8448], ["O", 0.0519, 0.4873, 0.8507], ["O", 0.0229, 0.0178, 0.6219], ["Sn", 0.5153, 0.3136, 0.6457], ["O", 0.0611, 0.7273, 0.8244], ["Si", 0.2913, 0.5563, 0.7975], ["O", 0.0991, 0.4106, 0.9179], ["Sn", 0.2787, 0.1197, 0.7597], ["Sn", 0.2874, 0.6445, 0.7086], ["Sn", 0.6346, 0.4883, 0.838], ["Si", 0.6735, 0.0047, 0.6318], ["Sn", 0.7919, 0.2154, 0.8007], ["O", 0.4165, 0.6844, 0.814], ["O", 0.7782, 0.6178, 0.8108], ["Si", 0.9784, 0.3895, 0.709], ["O", 0.8303, 0.5904, 0.8669], ["Sn", 0.1743, 0.1589, 0.6441], ["O", 0.4789, 0.6827, 0.7149], ["Si", 0.169, 0.3264, 0.9317], ["Sn", 0.5655, 0.122, 0.9339], ["Sn", 0.4436, 0.5275, 0.8865], ["Sn", 0.4533, 0.034, 0.701], ["Sn", 0.9669, 0.052, 0.7773], ["O", 0.6829, 0.0048, 0.6651], ["O", 0.6957, 0.84, 0.9657], ["O", 0.5387, 0.0065, 0.6201], ["O", 0.1913, 0.7185, 0.7309], ["O", 0.7981, 0.9043, 0.7061], ["O", 0.5481, 0.0042, 0.9644], ["O", 0.9441, 0.5153, 0.9029], ["O", 0.337, 0.1696, 0.6222], ["O", 0.1725, 0.5875, 0.7871], ["O", 0.5793, 0.6353, 0.8511], ["O", 0.7711, 0.6561, 0.6204], ["Si", 0.721, 0.6421, 0.6519], ["O", 0.6167, 0.0264, 0.7196], ["O", 0.0282, 0.4913, 0.6227], ["O", 0.9797, 0.9791, 0.9667], ["O", 0.1773, 0.1579, 0.7947], ["O", 0.5244, 0.5161, 0.9623], ["O", 0.234, 0.9542, 0.7827], ["O", 0.5983, 0.2897, 0.9604], ["O", 0.1018, 0.7264, 0.6718], ["O", 0.1868, 0.8686, 0.9603], ["O", 0.2918, 0.5517, 0.8717], ["O", 0.7991, 0.0218, 0.7559], ["Sn", 0.0324, 0.6459, 0.8665], ["O", 0.5713, 0.8677, 0.8513], ["Sn", 0.735, 0.4045, 0.8916], ["O", 0.7044, 0.1937, 0.7639], ["Sn", 0.9834, 0.3079, 0.6438], ["O", 0.8864, 0.2313, 0.7222], ["O", 0.4938, 0.1712, 0.6734], ["O", 0.3072, 0.1713, 0.9619], ["O", 0.3516, 0.4988, 0.7735], ["O", 0.4283, 0.319, 0.7563], ["Sn", 0.4667, 0.3426, 0.9398], ["Si", 0.0243, 0.6621, 0.732], ["Si", 0.7472, 0.7176, 0.7903], ["O", 0.4704, 0.3988, 0.8082], ["O", 0.9357, 0.4993, 0.7215], ["O", 0.427, 0.375, 0.8609], ["O", 0.1396, 0.9473, 0.9046], ["O", 0.9527, 0.1884, 0.801], ["O", 0.3402, 0.6508, 0.6199], ["O", 0.8226, 0.1594, 0.6216], ["Sn", 0.1858, 0.6739, 0.6406], ["O", 0.5917, 0.6856, 0.6605], ["O", 0.3306, 0.0505, 0.7271], ["Sn", 0.9887, 0.0496, 0.703], ["O", 0.8436, 0.1179, 0.9606], ["Sn", 0.6089, 0.8441, 0.6912], ["Sn", 0.391, 0.5314, 0.6464], ["Sn", 0.1367, 0.0245, 0.9401], ["O", 0.2259, 0.432, 0.8212], ["O", 0.6227, 0.5979, 0.7702], ["O", 0.3287, 0.383, 0.9177]]}, "definitions": "The barrier for holes is the channel's valence edge less the insulator's, and that for electrons is the insulator's conduction edge less the channel's. By our own rule, the glass's valence edge passes over one filled level for every 20 anions, which in oxides usually puts it 0.2 to 0.7 eV under the highest, and with nitrogen can put it further. Its conduction edge passes over up to as many empty levels that are spread over fewer than ten atoms.", "run_times": ["r²SCAN and HSE06 on the channel's crystal (4 atoms): 11 s on 16 vCPUs (Intel Xeon).", "melt, quench and vibrations of the glass with PET-MAD, 6 runs (111 atoms): 2,092 to 2,720 s each on 4 vCPUs (AMD EPYC).", "r²SCAN relaxation of the glass in the DFT code, 6 runs (111 atoms): 182 to 500 s each on 16 vCPUs (AMD EPYC, Intel Xeon).", "levels of the glass in the DFT code, once with HSE06 and twice with dielectric-dependent PBE0, 6 runs (111 atoms): 338 to 710 s each on 16 vCPUs (AMD EPYC, Intel Xeon).", "melt and quench of the insulator on the channel with PET-MAD, 10 runs (297 atoms): 666 to 2,923 s each on 16 vCPUs (AMD EPYC, Intel Xeon).", "r²SCAN relaxation of the stack in the DFT code, 10 runs (387 atoms): 395 to 970 s each on 16 vCPUs (AMD EPYC, Intel Xeon)."]}